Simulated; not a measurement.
{"formula": "GeAt4O12", "space_group": "P-1", "property": "point defect", "of": {"defect": "Al on Ge's site"}, "method": {"name": "r²SCAN supercell at one k-point, searched from several starting structures in PBEsol, relaxed in VASP, given its energies by single points in our DFT code, corrected for its size, and set against HSE06's band edges", "program": "VASP 6.6.1 for the supercells' structures, with our DFT code for their energies, our DFT code for the band edges and the permittivity, and pydefect 0.10.1 for the correction", "known_error": "Twenty-four acceptors' levels were 0.26 eV from measured ones on average, and mostly too deep; formation energies were 0.5 eV off for Schottky and Frenkel pairs, nearly all in halides, and a like calculation of neutral oxygen vacancies was 0.8 eV off. All those tests but the oxygen vacancies' had VASP's energies for the supercells, and not our DFT code's. The cells weren't relaxed again in our DFT code, which would usually change the energies only slightly."}, "notes": ["Charges from +3 to −1 were calculated, in a supercell of 68 atoms whose images lie 10.1 Å apart. There, at one mean-value k-point, away from Γ, VASP relaxed 14 defect structures with PBEsol, and then, with r²SCAN, the best at each charge that the defect held. A relaxation stops, often at its first step in the second functional, once it is predicted to gain under 4 meV more in the first or 8 meV in the second, and that gain is counted. One that runs out of steps may have up to 50 meV left. The size correction (after Kumagai and Oba) uses a static permittivity of 14 to 34 by axis.", "The remaining notes are on the crystal's structure and ground state.", "Nearly all the compounds of At from which the hull is built are copies of like elements' compounds, so a missing competing phase is likelier than usual.", "Spin–orbit coupling, left out unless a result names it, is strong in At. In our r²SCAN tests it raised four astatides' formation energies by 0.2 eV per At atom, lowered KAtF₄'s by as much, and narrowed the astatides' gaps by up to 0.9 eV.", "The gap in r²SCAN is typically 20 to 30% too narrow, by our tests.", "With spin–orbit coupling a gap in r²SCAN is usually too narrow, so it needn't be nearer the real one than the gap without."], "caution": "Some of these results are doubtful; see the notes after them.", "values": {"host_band_gap_eV": 3.3, "stable_charges": null, "transition_levels": [{"charges": "+2/+1", "above_valence_band_eV": null, "below_conduction_band_eV": null}, {"charges": "+1/-1", "above_valence_band_eV": null, "below_conduction_band_eV": null}], "formation_energy_with_fermi_level_at_valence_band_top_eV": {"+2": -0.31, "+1": null, "-1": 1.69}, "formation_energy_with_fermi_level_in_mid_gap_eV": 0.04, "growth_for_these_energies": {"chemical_potentials_from_elements_at_0_K_eV": {"Al": -7.67, "Ge": -4.53}, "in_equilibrium_with": ["the phases into which the crystal would decompose, in its place", "elemental At", "solid At₂O₅ (structure by analogy)", "solid GeO₂ from the Materials Project", "solid AlAt₃O₉ (structure by analogy)"]}, "unpaired_electrons": {"+2": 1, "+1": 0, "-1": 0}}, "structure": {"cell": {"a": 5.065, "b": 6.019, "c": 8.132, "alpha": 88.39, "beta": 87.1, "gamma": 89.83}, "sites": [["Ge", "1a", 0, 0, 0], ["At", "2i", 0.0113, 0.7181, 0.3345], ["At", "2i", 0.4894, 0.7794, 0.728], ["O", "2i", 0.1593, 0.2391, 0.8773], ["O", "2i", 0.1894, 0.0426, 0.1934], ["O", "2i", 0.179, 0.5712, 0.6087], ["O", "2i", 0.2694, 0.1092, 0.5484], ["O", "2i", 0.2723, 0.8001, 0.9319], ["O", "2i", 0.3437, 0.4954, 0.2167]], "relaxed_in": "r²SCAN", "starting_structure": "a guess, made by putting other elements into another crystal's structure, with its cell estimated from like compounds, by learned potentials and a fit to DFT's volumes"}, "ground_state": {"method": "r²SCAN", "program": "our DFT code", "energy_above_hull_meV_per_atom": 58, "magnetic_order": "none"}, "notes_on_the_results": {"notes": ["Aligned by the mean electrostatic potential, HSE06's valence-band top lies 0.57 eV below r²SCAN's, and its conduction-band bottom 0.25 eV above r²SCAN's, whose gap is 2.48 eV with the supercell's settings. These values leave out spin–orbit coupling, which narrows the ground state's gap by 0.44 eV. Unless it is said below, a deep level stays put while those edges move, so its depth changes by that edge's shift.", "The formation energies and levels are from single points in our DFT code with r²SCAN, at the same k-point, on the structures that VASP relaxed: the perfect cell's and the defect's at charges of +2, +1, 0 and −1, and also as the trapped hole distorts it. The elements' energies are our DFT code's too, as the chemical potentials are. The structures, the spins, the orbitals that decide which states count and the relaxation that follows a capture are VASP's. So are r²SCAN's own gap and band edges above.", "At a charge of −1, it has 6 O at 1.89 to 1.93 Å, where Ge had 6 O at 1.90 Å. At a charge of +2, with one unpaired electron and 86% of the atoms' spin on two O, it has 6 O at 1.76 to 2.03 Å, where Ge had 6 O at 1.90 Å, and lies 0.3 Å off the site, and one O atom has moved 0.9 Å off its site, and two O have formed a bond of 1.37 Å.", "By these energies the crystal can't form from O₂ at 1000 K and 1 bar (−1.10 eV for O), so, of the growths that its competing phases allow, the one that needs the least of that gas is taken, whether or not it is the best. These energies put the crystal 58 meV per atom above its competing phases of other formulas, so it is taken as level with them, which narrows the chemical potentials' range or fixes them.", "The following capture's numbers are only for information, and aren't settled, since one of its two states is never stable. At a charge of 0 the defect can capture an electron from the conduction-band bottom, which frees 2.92 eV. The atoms then move, by 3.2 amu^½ Å in mass-weighted distance, and give 0.94 eV to phonons, so the emission peaks at 1.98 eV. Of that relaxation, 0.27 eV is the correction for the cell's size, mostly for the ions' polarisation beyond it. The motion and its forces are only those within the cell. By the forces that set off that motion, the phonons' mean energy is 56 meV, and so the Huang–Rhys factor is 17. That makes the band 0.54 eV wide at half its height in the cold, and 0.61 eV at 300 K. The two states' parabolas cross 1.1 eV up, which is the classical barrier to capture without light. Any error in HSE06's gap passes into these energies. This capture is at the level (0/−1), 0.38 eV above the valence-band top and 2.92 eV below the conduction-band bottom. That isn't among the levels above, since the state at a charge of 0 misses being stable by 0.29 eV where it comes nearest. In that state the hole traps itself. 67% of its orbital is on one O, with 16% in all on two more O nearby. The first O's bond to Al, of 1.89 Å, lengthens by 0.05 Å, and its bond to At, of 1.92 Å, lengthens by 0.15 Å.", "The closed shell at a charge of +1 came out unstable beside a stable open one, from whose structure it wasn't started. So a lower form or spin of it may have been missed, and its energy and levels aren't settled.", "These numbers aren't settled, and are only for information. The charges that came out stable are +2 and −1. With the Fermi level at the valence-band top, the formation energy came out at 0.52 eV at a charge of +1. Counted from the valence-band top, the runs put the level (+2/−1) at 0.67 eV.", "With the Fermi level at the valence-band top, the formation energy is 1.31 eV at a charge of 0. By these runs that charge is never stable.", "With the Fermi level less than 0.16 eV above the valence-band top, or less than 1.61 eV below the conduction-band bottom, its energy is below zero, so it would form until it had pushed the Fermi level back. No growth is in equilibrium with so unstable a crystal. Its own atoms' chemical potentials are on average 0.06 eV higher than those that are used, and one element's may be many times that, which would shift the formation energies, but not the levels.", "Its structure at a charge of +1 isn't described here, and may differ by bonds that are broken or made. Only the nearest neighbours are listed, so longer bonds may be left out. HSE06 often makes so wide a gap too narrow, by a few tenths of an eV or, in the widest, by over 2 eV, so levels may lie further from one edge or both than is given, and one just inside the true gap may be missed. The edges' error also passes into the formation energies of charged states, and of those with a shallow or localised carrier."]}, "run_times": {"this_property": ["Our DFT code, r²SCAN single point, 7 runs: from 19 s (17 atoms, 40 k-points) to 3.5 min (68 atoms, 1 k-point, spin-polarised, charged cell) on 4 vCPUs (Intel Xeon), summing to 10 min.", "Our DFT code, HSE06 single point with band energies (17 atoms, 40 k-points, bands at 2 k-points): 2.3 min on 16 vCPUs (Intel Xeon).", "Our DFT code, r²SCAN single point with band energies (17 atoms, 80 k-points, bands at 4 k-points): 17 s on 16 vCPUs (Intel Xeon).", "Our DFT code, r²SCAN single point with band energies (17 atoms, 80 k-points, bands at 14 k-points): 80 s on 4 vCPUs (Intel Xeon).", "Our DFT code, r²SCAN DFPT Γ-point phonons, permittivity and Born charges with their ground state (17 atoms, 72 k-points, 384-point k-mesh for the field's response in a reduced basis): 45 min on 16 vCPUs (Intel Xeon).", "pydefect, finite-size charge corrections, 22 runs: 1 to 4 s each on 4 vCPUs, summing to 58 s.", "Its runs, timed or not, include those on the perfect crystal, and any on an element, but not those behind its hull of competing phases."]}}